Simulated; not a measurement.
{"formula": "La2PtZn2", "space_group": "C2/m", "property": "relaxed structure and formation energy", "method": {"name": "r²SCAN", "program": "dft", "known_error": "On alloys and other crystals with few anions or none in our tests, it missed measured formation enthalpies by 0.05 eV per atom and volumes by 1.5% on average. Its competing phases and elements may have used any of our builds. Put on one zero, their energies agreed within 0.13 meV per atom in nine of ten, but about one magnetic run in fifty ended in another state."}, "notes": ["A learned potential took the relaxation's first steps, and DFT finished it. No distortion of lower symmetry was looked for, except any that an order of spins or orbitals brings, so the crystal may be unstable against one.", "The values with spin–orbit coupling rest on a further run, with no atom moved. All the others leave it out.", "The hull is built from a list of measured and predicted phases of these elements, in the same method. Most of those were relaxed by a learned potential and then loosely by DFT, which in a few left the potential's cell as it was.", "In our tests the cohesive energies of 22 transition metals missed by 0.4 eV per atom on average, and a compound carries its elements' errors in proportion.", "The states at the Fermi level are averaged over about 0.1 eV.", "A label such as La1 counts that element's sites, in the structure's order.", "The formation energy is relative to double hcp La, fcc Pt and hcp Zn.", "Our list of phases has no other structure of this formula, so none was compared."], "values": {"formation_energy_eV_per_atom": -0.695, "energy_above_hull_meV_per_atom": 54, "cohesive_energy_eV_per_atom": 3.99, "band_gap_eV": 0.0, "states_at_fermi_level_per_eV_per_atom": 0.84, "unenhanced_sommerfeld_coefficient_mJ_per_K2_per_mol_of_atoms": 1.97, "density_g_per_cm3": 8.12, "volume_Å3_per_atom": 24.69, "magnetic_order": "none", "formation_energy_with_spin_orbit_eV_per_atom": -0.688, "band_gap_with_spin_orbit_eV": 0.0, "states_at_fermi_level_with_spin_orbit_per_eV_per_atom": 0.84, "dimensions_of_bonding": 3, "is_polar": false, "nearest_neighbours_Å": {"Zn–Zn": 2.5, "Pt–Zn": 2.59, "La–Pt": 3.04}, "neighbours": {"La1": "4 Pt (2 at 3.08, 1 at 3.40 and 1 at 3.45 Å), 7 Zn at 3.19 to 3.36 Å and 1 La at 3.82 Å", "La2": "2 Pt at 3.04 Å, 6 Zn at 3.13 to 3.34 Å and 3 La (1 at 3.82 and 2 at 3.94 Å)", "Pt": "3 Zn (2 at 2.59 and 1 at 2.67 Å) and 6 La at 3.04 to 3.45 Å", "Zn1": "1 Zn at 2.50 Å, 2 Pt at 2.59 Å and 6 La at 3.13 to 3.27 Å", "Zn2": "1 Pt at 2.67 Å, 1 Zn at 2.75 Å (Pt–Zn–Zn 110°) and 7 La at 3.19 to 3.36 Å"}, "lowest_mixture_of_other_formulas": [{"formula": "LaZn2", "space_group": "Imma", "share_of_atoms": 0.6, "formation_energy_eV_per_atom": -0.4, "structure_is_from": "the Materials Project"}, {"formula": "LaPt", "space_group": "Cmcm", "share_of_atoms": 0.4, "formation_energy_eV_per_atom": -1.273, "structure_is_from": "the Materials Project"}], "energy_above_that_mixture_meV_per_atom": 54}, "structure": {"cell": {"a": 11.169, "b": 4.267, "c": 11.676, "beta": 117.46}, "sites": [["La", "4i", 0.0654, 0, 0.3599], ["La", "4i", 0.2054, 0, 0.1168], ["Pt", "4i", 0.2621, 0, 0.6855], ["Zn", "4i", 0.3783, 0, 0.4179], ["Zn", "4i", 0.4914, 0, 0.1137]], "relaxed_in": "r²SCAN", "before_relaxation": {"source": "a calculated one from the Alexandria database", "space_group": "C2/m", "cell": {"a": 11.432, "b": 4.167, "c": 11.826, "beta": 117.04}, "sites": [["La", "4i", 0.0675, 0, 0.3612], ["La", "4i", 0.2039, 0, 0.1168], ["Pt", "4i", 0.2683, 0, 0.6898], ["Zn", "4i", 0.3799, 0, 0.4166], ["Zn", "4i", 0.4871, 0, 0.1143]]}}, "notes_on_the_results": {"notes": ["No lower state came from starting with parallel or opposed spins."]}, "run_times": {"relaxation_and_ground_state": ["The learned potential PET-MAD, first guess at the structure, which DFT may not use (10 atoms): 11 s on 4 vCPUs (Intel Xeon).", "r²SCAN single point, 3 runs (10 atoms): from 13 s (128 k-points, light settings) to 26 s (40 k-points, spin-polarised) on 4 vCPUs (AMD EPYC), summing to 54 s.", "r²SCAN single point, 9 runs: from 11 s (10 atoms, 128 k-points, spin-polarised, light settings) to 26 s (20 atoms, 81 k-points, spin-polarised, light settings) on 16 vCPUs (AMD EPYC), summing to 2.5 min.", "r²SCAN relaxation (10 atoms, 200 k-points, 6 steps): 20 s on 16 vCPUs (AMD EPYC).", "r²SCAN single point with band energies (10 atoms, 200 k-points, bands at 277 k-points): 25 s on 16 vCPUs (AMD EPYC).", "r²SCAN single point with density of states (10 atoms, 100 k-points, 800-point k-mesh for the density of states): 16 s on 16 vCPUs (AMD EPYC).", "r²SCAN+SOC single point with density of states (10 atoms, 100 k-points, 800-point k-mesh for the density of states): 61 s on 16 vCPUs (AMD EPYC).", "Together these used 77 vCPU-minutes."]}}